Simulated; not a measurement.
{"formula": "Zr3NiPt2ZnIn2", "space_group": "Amm2", "property": "electric field gradients and quadrupole couplings", "method": {"name": "r²SCAN", "program": "our DFT code", "known_error": "These runs use's own PAW data, which differ from the ground state's."}, "notes": ["The gradients are for atoms at rest. Vzz is the tensor's principal value of largest size. A coupling is the size of eQVzz/h, for the isotope's tabulated quadrupole moment Q (Stone, IAEA, INDC(NDS)-0833, 2021). A site's number counts its element's sites in the structure's order.", "Spin–orbit coupling is left out, which can move the gradients at and beside Pt and In. In our tests it moved some heavy elements' by next to nothing, and Bi's in Bi₂Se₃ by over half.", "We haven't compared a gradient at Pt with measurement, so the known error doesn't cover it."], "caution": "Some of these results are doubtful; see the notes after them.", "structure": {"cell": {"a": 3.461, "b": 12.76, "c": 7.395}, "sites": [["Zr", "2a", 0, 0, 0], ["Zr", "4d", 0, 0.1909, 0.3789], ["Ni", "2a", 0, 0, 0.5592], ["Pt", "4e", 0.5, 0.1661, 0.0879], ["Zn", "2b", 0.5, 0, 0.3214], ["In", "4e", 0.5, 0.125, 0.7126]], "relaxed_in": "r²SCAN", "starting_structure": "a calculated one from the Open Quantum Materials Database"}, "values": {"sites": {"Zr1": {"Vzz_1e21_V_per_m2": 7.24, "asymmetry": 0.12, "isotope": "91Zr", "quadrupole_coupling_size_MHz": 30.8, "highest_NQR_line_MHz": 9.22}, "Zr2": {"Vzz_1e21_V_per_m2": 2.9, "asymmetry": 0.9, "isotope": "91Zr", "quadrupole_coupling_size_MHz": 12.4, "highest_NQR_line_MHz": 3.32}, "Ni": {"Vzz_1e21_V_per_m2": 2.35, "asymmetry": 0.85, "isotope": "61Ni", "quadrupole_coupling_size_MHz": 9.22, "highest_NQR_line_MHz": 5.14}, "Pt": {"Vzz_1e21_V_per_m2": 34.2, "asymmetry": 0.32, "Vzz_axis": "along a"}, "Zn": {"Vzz_1e21_V_per_m2": 0.6, "asymmetry": 0.88, "isotope": "67Zn", "quadrupole_coupling_size_MHz": 1.78, "highest_NQR_line_MHz": 0.481}, "In": {"Vzz_1e21_V_per_m2": 5.78, "asymmetry": 0.87, "isotope": "115In", "quadrupole_coupling_size_MHz": 108, "highest_NQR_line_MHz": 16.8}}}, "ground_state": {"method": "r²SCAN", "program": "our DFT code", "energy_above_hull_meV_per_atom": 0, "magnetic_order": "none"}, "notes_on_the_results": {"notes": ["By Löwdin's projections in our DFT code, Pt's d orbitals hold 8.91 electrons, and dxy + dx²−y² − (dxz + dyz)/2 − dz² is −0.01, with z along the axis of Vzz. These counts move charge from anions to cations, so they compare only between sites with like neighbours, and to about 0.03 electron. A positive imbalance makes Vzz more positive, but uneven p orbitals, which aren't counted, often outweigh it.", "The gradient at Pt is what is left of large parts that cancel.", "The gradient at Ni is less sure than the known error says. In our repeats of gradients over 0.3 × 10²¹ V/m² that passed our other checks, our DFT code's and VASP's sizes differed by over a quarter at 17 of 48 sites of Ni, against 4% of the sites of most other elements.", "At Zr1, Zr2, Ni, Zn and In, a coarser mesh of k-points may change the gradient by up to a quarter, or by 0.04 × 10²¹ V/m² where it is small.", "Where the asymmetry is near 1, Vzz's sign and axis say little."]}, "run_times": {"this_property": ["Our DFT code, r²SCAN single point with electric field gradients (9 atoms, 2,496 k-points): 1.8 min on 4 vCPUs (Intel Xeon).", "Our DFT code, r²SCAN single point with electric field gradients on a coarser k-mesh as a check (9 atoms, 1,248 k-points): 2.6 min on 4 vCPUs (Intel Xeon).", "Our DFT code, r²SCAN single point (9 atoms, 528 k-points): 65 s on 4 vCPUs (AMD EPYC).", "Together these used 22 vCPU-minutes."]}}